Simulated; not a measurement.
{"series": "Asymmetric high-angle grain boundaries in Ir (fcc)", "what_changes": "the misorientation and the plane, drawn at random from those that fit a small cell, and not from a real film's", "about": "These values are gathered from the members' own records, and the series may have further members that aren't given here. A pair of members is compared in the methods that have both. The methods disagree on it if two put it in opposite orders, each by more than any stated margin, and it's otherwise too close to tell if one is within that margin. Signs are counted likewise. A percentage is null where the mean size is within the margin. Agreement between methods doesn't show that they're right.", "quantities": [{"quantity": "the specific resistance at 300 K, in fΩ m²", "methods_and_checks": ["Plane-wave DFT, of one flat boundary in a small repeat, which r²SCAN relaxed from learned potentials' proposals. A resistance is from the Landauer transmission, and leaves out the perfect crystals' ballistic one. This method missed its lab check. As a share of what measured polycrystals show for each boundary crossed, which is itself uncertain by up to twofold, the median resistance of three to five clean general boundaries was about 110% in Al, 30% in Cu and 30% in Ni. Against less certain measurements it was about 110% in Ag, 50% in Au and 90% in Mo. In Zn the search gave too few boundaries to compare. Earlier studies by this method missed too, as real boundaries in bulk metals resisted more than the calculated ones. These energies haven't been compared with measurements."], "members": [{"member": "asymmetric 21.8° boundary (1 -5 3)/(1 -17 5) (Σ21)", "r²SCAN": 0.487, "PBEsol": 0.478, "LAK": 0.509, "PBEsol+SOC": 0.517}, {"member": "asymmetric 22.6° boundary (13 -11 3)/(7 13 -9) (Σ13)", "r²SCAN": 0.553, "PBEsol": 0.539, "LAK": 0.579, "PBEsol+SOC": 0.586}, {"member": "asymmetric 26.5° boundary (7 -12 4)/(-13 -6 2) (Σ19)", "r²SCAN": 0.609, "PBEsol": 0.596, "LAK": 0.636, "PBEsol+SOC": 0.63}, {"member": "asymmetric 27.8° boundary (2 -8 7)/(-10 4 1) (Σ13)", "r²SCAN": 0.549, "PBEsol": 0.539, "LAK": 0.573, "PBEsol+SOC": 0.57}, {"member": "asymmetric 33.6° boundary (-2 -13 5)/(-3 -3 2) (Σ33)", "r²SCAN": 0.686, "PBEsol": 0.664, "LAK": 0.729, "PBEsol+SOC": 0.693}, {"member": "asymmetric 35.4° boundary (1 -4 1)/(-11 -4 5) (Σ27)", "note": "In r²SCAN another form, within 0.02 J/m² of this one, resists 9% more.", "r²SCAN": 0.622, "PBEsol": 0.61, "LAK": 0.649, "PBEsol+SOC": 0.649}, {"member": "asymmetric 38.8° boundary (-8 -11 10)/(16 -5 -2) (Σ95)", "r²SCAN": 0.656, "PBEsol": 0.638, "LAK": 0.692, "PBEsol+SOC": 0.663}, {"member": "asymmetric 40.5° boundary (5 -14 3)/(-5 -13 6) (Σ23)", "r²SCAN": 0.678, "PBEsol": 0.66, "LAK": 0.716, "PBEsol+SOC": 0.697}, {"member": "asymmetric 41.0° boundary (1 -11 7)/(3 -3 1) (Σ57)", "r²SCAN": 0.628, "PBEsol": 0.612, "LAK": 0.658, "PBEsol+SOC": 0.653}, {"member": "asymmetric 43.1° boundary (3 -15 5)/(13 -9 3) (Σ37)", "note": "In r²SCAN another form, within 0.01 J/m² of this one, resists 9% less.", "r²SCAN": 0.693, "PBEsol": 0.673, "LAK": 0.734, "PBEsol+SOC": 0.701}, {"member": "asymmetric 43.2° boundary (5 -8 4)/(-10 -2 1) (Σ35)", "note": "In r²SCAN another form, within 0.01 J/m² of this one, resists 6% less.", "r²SCAN": 0.639, "PBEsol": 0.622, "LAK": 0.671, "PBEsol+SOC": 0.661}, {"member": "asymmetric 44.4° boundary (1 -11 5)/(-1 -1 1) (Σ21)", "r²SCAN": 0.632, "PBEsol": 0.612, "LAK": 0.669, "PBEsol+SOC": 0.646}, {"member": "asymmetric 45.0° boundary (4 -4 1)/(-1 -14 10) (Σ99)", "r²SCAN": 0.69, "PBEsol": 0.671, "LAK": 0.727, "PBEsol+SOC": 0.701}, {"member": "asymmetric 46.4° boundary (12 -11 5)/(16 -3 -5) (Σ29)", "r²SCAN": 0.602, "PBEsol": 0.591, "LAK": 0.629, "PBEsol+SOC": 0.629}, {"member": "asymmetric 46.8° boundary (1 -12 8)/(14 -3 2) (Σ19)", "r²SCAN": 0.51, "PBEsol": 0.501, "LAK": 0.532, "PBEsol+SOC": 0.542}, {"member": "asymmetric 48.2° boundary (5 -7 1)/(-1 -1 1) (Σ15)", "r²SCAN": 0.601, "PBEsol": 0.581, "LAK": 0.634, "PBEsol+SOC": 0.621}, {"member": "asymmetric 48.6° boundary (2 -5 0)/(-14 -1 8) (Σ87)", "r²SCAN": 0.629, "PBEsol": 0.613, "LAK": 0.663, "PBEsol+SOC": 0.648}, {"member": "asymmetric 48.9° boundary (1 -4 0)/(-10 -2 7) (Σ51)", "note": "In r²SCAN another form, within 0.03 J/m² of this one, resists 9% less.", "r²SCAN": 0.702, "PBEsol": 0.685, "LAK": 0.741, "PBEsol+SOC": 0.715}, {"member": "asymmetric 50.1° boundary (2 -3 0)/(-2 8 -7) (Σ39)", "r²SCAN": 0.597, "PBEsol": 0.585, "LAK": 0.625, "PBEsol+SOC": 0.626}, {"member": "asymmetric 51.7° boundary (6 -8 5)/(2 0 -1) (Σ25)", "r²SCAN": 0.608, "PBEsol": 0.597, "LAK": 0.637, "PBEsol+SOC": 0.629}, {"member": "asymmetric 52.2° boundary (3 -4 0)/(2 -11 10) (Σ75)", "r²SCAN": 0.587, "PBEsol": 0.572, "LAK": 0.616, "PBEsol+SOC": 0.612}, {"member": "asymmetric 52.2° boundary (5 -11 3)/(-5 -9 7) (Σ31)", "r²SCAN": 0.584, "PBEsol": 0.572, "LAK": 0.609, "PBEsol+SOC": 0.606}, {"member": "asymmetric 54.0° boundary (-2 -11 8)/(-4 -1 2) (Σ63)", "note": "Fewer than two of the independent searches ended on a form that r²SCAN puts within 0.03 J/m² of this one, so a lower one may well exist.", "r²SCAN": 0.629, "PBEsol": 0.613, "LAK": 0.661, "PBEsol+SOC": 0.646}, {"member": "asymmetric 61.9° boundary (1 -5 5)/(-7 -1 1) (Σ17)", "r²SCAN": 0.484, "PBEsol": 0.475, "LAK": 0.508, "PBEsol+SOC": 0.519}], "agreement": {"margin": 0.02, "all methods": {"on_each_member's_sign": {"agree": 24, "disagree": 0}, "on_each_pair's_order": {"agree": 206, "disagree": 0, "too_close_to_tell": 70}}, "PBEsol against r²SCAN": {"on_each_member's_sign": {"agree": 24, "disagree": 0}, "on_each_pair's_order": {"agree": 221, "disagree": 0, "too_close_to_tell": 55}, "mean_difference": -0.0148, "mean_absolute_difference_as_percent_of_the_mean_size": 2.4, "mean_absolute_difference_in_changes_between_members_as_percent_of_their_mean_size": 6.7}, "LAK against r²SCAN": {"on_each_member's_sign": {"agree": 24, "disagree": 0}, "on_each_pair's_order": {"agree": 223, "disagree": 0, "too_close_to_tell": 53}, "mean_difference": 0.0309, "mean_absolute_difference_as_percent_of_the_mean_size": 5.1, "mean_absolute_difference_in_changes_between_members_as_percent_of_their_mean_size": 10.2}, "PBEsol+SOC against r²SCAN": {"on_each_member's_sign": {"agree": 24, "disagree": 0}, "on_each_pair's_order": {"agree": 207, "disagree": 0, "too_close_to_tell": 69}, "mean_difference": 0.021, "mean_absolute_difference_as_percent_of_the_mean_size": 3.4, "mean_absolute_difference_in_changes_between_members_as_percent_of_their_mean_size": 13.5}}}, {"quantity": "the energy, in J/m²", "methods_and_checks": ["Plane-wave DFT, of one flat boundary in a small repeat, which r²SCAN relaxed from learned potentials' proposals. A resistance is from the Landauer transmission, and leaves out the perfect crystals' ballistic one. This method missed its lab check. As a share of what measured polycrystals show for each boundary crossed, which is itself uncertain by up to twofold, the median resistance of three to five clean general boundaries was about 110% in Al, 30% in Cu and 30% in Ni. Against less certain measurements it was about 110% in Ag, 50% in Au and 90% in Mo. In Zn the search gave too few boundaries to compare. Earlier studies by this method missed too, as real boundaries in bulk metals resisted more than the calculated ones. These energies haven't been compared with measurements."], "members": [{"member": "asymmetric 21.8° boundary (1 -5 3)/(1 -17 5) (Σ21)", "r²SCAN": 1.73, "PBEsol": 1.86, "RPBE": 1.57}, {"member": "asymmetric 22.6° boundary (13 -11 3)/(7 13 -9) (Σ13)", "r²SCAN": 1.63, "PBEsol": 1.76, "RPBE": 1.48}, {"member": "asymmetric 26.5° boundary (7 -12 4)/(-13 -6 2) (Σ19)", "r²SCAN": 2.09, "PBEsol": 2.29, "RPBE": 1.91}, {"member": "asymmetric 27.8° boundary (2 -8 7)/(-10 4 1) (Σ13)", "r²SCAN": 1.68, "PBEsol": 1.83, "RPBE": 1.53}, {"member": "asymmetric 33.6° boundary (-2 -13 5)/(-3 -3 2) (Σ33)", "r²SCAN": 1.93, "PBEsol": 2.11, "RPBE": 1.77}, {"member": "asymmetric 35.4° boundary (1 -4 1)/(-11 -4 5) (Σ27)", "note": "In r²SCAN another form, within 0.02 J/m² of this one, resists 9% more.", "r²SCAN": 1.98, "PBEsol": 2.14, "RPBE": 1.81}, {"member": "asymmetric 38.8° boundary (-8 -11 10)/(16 -5 -2) (Σ95)", "r²SCAN": 1.93, "PBEsol": 2.1, "RPBE": 1.76}, {"member": "asymmetric 40.5° boundary (5 -14 3)/(-5 -13 6) (Σ23)", "r²SCAN": 1.99, "PBEsol": 2.17, "RPBE": 1.82}, {"member": "asymmetric 41.0° boundary (1 -11 7)/(3 -3 1) (Σ57)", "r²SCAN": 1.79, "PBEsol": 1.96, "RPBE": 1.64}, {"member": "asymmetric 43.1° boundary (3 -15 5)/(13 -9 3) (Σ37)", "note": "In r²SCAN another form, within 0.01 J/m² of this one, resists 9% less.", "r²SCAN": 1.87, "PBEsol": 2.06, "RPBE": 1.72}, {"member": "asymmetric 43.2° boundary (5 -8 4)/(-10 -2 1) (Σ35)", "note": "In r²SCAN another form, within 0.01 J/m² of this one, resists 6% less.", "r²SCAN": 2.08, "PBEsol": 2.27, "RPBE": 1.9}, {"member": "asymmetric 44.4° boundary (1 -11 5)/(-1 -1 1) (Σ21)", "r²SCAN": 1.76, "PBEsol": 1.91, "RPBE": 1.61}, {"member": "asymmetric 45.0° boundary (4 -4 1)/(-1 -14 10) (Σ99)", "r²SCAN": 1.94, "PBEsol": 2.12, "RPBE": 1.77}, {"member": "asymmetric 46.4° boundary (12 -11 5)/(16 -3 -5) (Σ29)", "r²SCAN": 1.91, "PBEsol": 2.07, "RPBE": 1.74}, {"member": "asymmetric 46.8° boundary (1 -12 8)/(14 -3 2) (Σ19)", "r²SCAN": 1.69, "PBEsol": 1.82, "RPBE": 1.54}, {"member": "asymmetric 48.2° boundary (5 -7 1)/(-1 -1 1) (Σ15)", "r²SCAN": 1.7, "PBEsol": 1.84, "RPBE": 1.55}, {"member": "asymmetric 48.6° boundary (2 -5 0)/(-14 -1 8) (Σ87)", "r²SCAN": 2.0, "PBEsol": 2.18, "RPBE": 1.83}, {"member": "asymmetric 48.9° boundary (1 -4 0)/(-10 -2 7) (Σ51)", "note": "In r²SCAN another form, within 0.03 J/m² of this one, resists 9% less.", "r²SCAN": 1.89, "PBEsol": 2.08, "RPBE": 1.74}, {"member": "asymmetric 50.1° boundary (2 -3 0)/(-2 8 -7) (Σ39)", "r²SCAN": 1.88, "PBEsol": 2.04, "RPBE": 1.72}, {"member": "asymmetric 51.7° boundary (6 -8 5)/(2 0 -1) (Σ25)", "r²SCAN": 1.8, "PBEsol": 1.97, "RPBE": 1.65}, {"member": "asymmetric 52.2° boundary (3 -4 0)/(2 -11 10) (Σ75)", "r²SCAN": 1.83, "PBEsol": 1.99, "RPBE": 1.67}, {"member": "asymmetric 52.2° boundary (5 -11 3)/(-5 -9 7) (Σ31)", "r²SCAN": 1.59, "PBEsol": 1.73, "RPBE": 1.45}, {"member": "asymmetric 54.0° boundary (-2 -11 8)/(-4 -1 2) (Σ63)", "note": "Fewer than two of the independent searches ended on a form that r²SCAN puts within 0.03 J/m² of this one, so a lower one may well exist.", "r²SCAN": 2.0, "PBEsol": 2.16, "RPBE": 1.82}, {"member": "asymmetric 61.9° boundary (1 -5 5)/(-7 -1 1) (Σ17)", "r²SCAN": 1.28, "PBEsol": 1.37, "RPBE": 1.16}], "agreement": {"margin": 0.03, "all methods": {"on_each_member's_sign": {"agree": 24, "disagree": 0}, "on_each_pair's_order": {"agree": 240, "disagree": 0, "too_close_to_tell": 36}}, "PBEsol against r²SCAN": {"on_each_member's_sign": {"agree": 24, "disagree": 0}, "on_each_pair's_order": {"agree": 242, "disagree": 0, "too_close_to_tell": 34}, "mean_difference": 0.161, "mean_absolute_difference_as_percent_of_the_mean_size": 8.8, "mean_absolute_difference_in_changes_between_members_as_percent_of_their_mean_size": 14.2}, "RPBE against r²SCAN": {"on_each_member's_sign": {"agree": 24, "disagree": 0}, "on_each_pair's_order": {"agree": 243, "disagree": 0, "too_close_to_tell": 33}, "mean_difference": -0.159, "mean_absolute_difference_as_percent_of_the_mean_size": 8.7, "mean_absolute_difference_in_changes_between_members_as_percent_of_their_mean_size": 7.8}}}]}